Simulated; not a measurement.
{"formula": "GeIrTe", "space_group": "P2_1", "property": "relaxed structure and formation energy", "method": {"name": "r²SCAN", "program": "our DFT code", "known_error": "On compounds other than oxides and halides in our tests, it missed measured formation enthalpies by 0.06 eV per atom and volumes by 1.6% on average. Its competing phases and elements may have used any of our builds. Put on one zero, their energies agreed within 0.13 meV per atom in nine of ten, but about one magnetic run in fifty ended in another state."}, "notes": ["A learned potential took the relaxation's first steps, and DFT finished it. No distortion of lower symmetry was looked for, except any that an order of spins or orbitals brings, so the crystal may be unstable against one.", "The values with spin–orbit coupling rest on a further run, with no atom moved. All the others leave it out. In our tests on six compounds, our DFT code and VASP differed by 0.01 eV per atom on average in the coupling's effect on the formation energy.", "The hull is built from a list of measured and predicted phases of these elements, in the same method. Most of those were relaxed by a learned potential and then loosely by DFT, which in a few left the potential's cell as it was.", "In our tests the cohesive energies of 22 transition metals missed by 0.4 eV per atom on average, and a compound carries its elements' errors in proportion.", "A label such as Ge1 counts that element's sites, in the structure's order.", "The formation energy is relative to diamond Ge, fcc Ir and trigonal Te.", "With spin–orbit coupling a gap in r²SCAN is usually too narrow, so it needn't be nearer the real one than the gap without."], "caution": "Some of these results are doubtful; see the notes after them.", "values": {"formation_energy_eV_per_atom": -0.354, "energy_above_hull_meV_per_atom": 97, "cohesive_energy_eV_per_atom": 4.78, "band_gap_eV": 0.74, "gap_is_direct": false, "least_direct_gap_eV": 0.96, "density_g_per_cm3": 10.71, "volume_Å3_per_atom": 20.28, "magnetic_order": "none", "formation_energy_with_spin_orbit_eV_per_atom": -0.336, "band_gap_with_spin_orbit_eV": 0.58, "least_direct_gap_with_spin_orbit_eV": 0.83, "dimensions_of_bonding": 3, "is_polar": true, "nearest_neighbours_Å": {"Ge–Ir": 2.44, "Ir–Te": 2.6}, "neighbours": {"Ge1": "3 Ir (1 at 2.52, 1 at 2.57 and 1 at 2.60 Å) and 2 Te at 2.72 and 3.28 Å [1 more Te at 3.39 Å]", "Ge2": "3 Ir (1 at 2.44, 1 at 2.47 and 1 at 2.48 Å) and 1 Te at 2.76 Å [2 more Te at 3.45 to 3.46 Å]", "Ir1": "3 Ge (1 at 2.47, 1 at 2.52 and 1 at 2.60 Å), 3 Te (1 at 2.61, 1 at 2.63 and 1 at 2.68 Å) and 1 Ir at 3.06 Å", "Ir2": "3 Ge (1 at 2.44, 1 at 2.48 and 1 at 2.57 Å), 3 Te (1 at 2.60, 1 at 2.64 and 1 at 2.70 Å) and 1 Ir at 3.06 Å", "Te1": "3 Ir (1 at 2.64, 1 at 2.68 and 1 at 2.70 Å) and 1 Ge at 2.76 Å", "Te2": "3 Ir (1 at 2.60, 1 at 2.61 and 1 at 2.63 Å) and 2 Ge at 2.72 and 3.28 Å"}, "shortest_distances_of_other_pairs_Å": {"Ge–Ge": 3.33}, "lowest_mixture_of_other_formulas": [{"formula": "Ge3Ir2Te3", "space_group": "R-3", "share_of_atoms": 0.533, "formation_energy_eV_per_atom": -0.399, "structure_is_from": "Alexandria"}, {"formula": "IrGe", "space_group": "Pnma", "share_of_atoms": 0.267, "formation_energy_eV_per_atom": -0.335, "structure_is_from": "the Materials Project"}, {"formula": "IrTe2", "space_group": "Pnma", "share_of_atoms": 0.2, "formation_energy_eV_per_atom": -0.346, "structure_is_from": "the Materials Project"}], "energy_above_that_mixture_meV_per_atom": 17}, "structure": {"cell": {"a": 6.414, "b": 6.376, "c": 6.523, "beta": 114.2}, "sites": [["Ge", "2a", 0.145, 0, 0.1348], ["Ge", "2a", 0.3515, 0.4929, 0.4228], ["Ir", "2a", 0.269, 0.648, 0.0507], ["Ir", "2a", 0.2769, 0.1464, 0.5347], ["Te", "2a", 0.1551, 0.7635, 0.6237], ["Te", "2a", 0.3361, 0.2672, 0.9362]], "relaxed_in": "r²SCAN", "before_relaxation": {"source": "a calculated one from the Alexandria database", "space_group": "P2_1", "cell": {"a": 6.458, "b": 6.423, "c": 6.576, "beta": 114.35}, "sites": [["Ge", "2a", 0.1439, 0, 0.137], ["Ge", "2a", 0.3525, 0.4933, 0.4234], ["Ir", "2a", 0.2694, 0.6503, 0.0517], ["Ir", "2a", 0.2765, 0.1477, 0.5363], ["Te", "2a", 0.1558, 0.7658, 0.6246], ["Te", "2a", 0.3355, 0.269, 0.9378]]}}, "notes_on_the_results": {"notes": ["Through its 3 Te, each Ir shares corners with 6 Ir (Ir–Te–Ir 72 to 126°). That count leaves out Ge.", "The crystal lies 97 meV per atom above another structure of this formula, one from Alexandria in space group P2_1/c. That structure has a formation energy of −0.451 eV per atom and 20.3 Å³ per atom, and is listed with 12 atoms in its primitive cell. On its own mesh of k-points, that structure's gap is 1.0 eV in r²SCAN (a full calculation, which looks between those k-points, may find it up to 1 eV narrower, or closed).", "No moments survive from a start with parallel spins.", "The band gap is indirect, from a point near k = (0.41, 0, −0.3) to the zone-boundary point k = (0, 0, 0.5). The least direct gap lies at the zone-boundary point k = (0.5, 0, 0). Here k is in the reciprocal axes of the conventional cell.", "Without spin–orbit coupling, a narrow gap in r²SCAN of a compound of Sb, Te, Hg or Tl can be too wide as well as too narrow."]}, "run_times": {"relaxation_and_ground_state": ["The learned potential PET-MAD, first guess at the structure, which DFT may not use (12 atoms): 14 s on 4 vCPUs (Intel Xeon).", "Our DFT code, r²SCAN single point, 4 runs (12 atoms): from 20 s (48 k-points) to 80 s (180 k-points) on 4 vCPUs (Intel Xeon), summing to 3.3 min.", "Our DFT code, r²SCAN relaxation (12 atoms, 72 k-points, 6 steps): 17 s on 16 vCPUs (AMD EPYC).", "Our DFT code, r²SCAN single point with band energies, 2 runs (12 atoms, 96 k-points): 13 s (bands at 181 k-points) and 22 s (bands at 81 k-points) on 16 vCPUs.", "Our DFT code, r²SCAN single point with band energies, 2 runs (12 atoms, 96 k-points): 33 s (bands at 8 k-points) and 55 s (bands at 37 k-points) on 4 vCPUs (Intel Xeon).", "Our DFT code, r²SCAN+SOC single point with band energies, 2 runs (12 atoms, 48 k-points): 47 s (with a search for the band edges over many further k-points) and 54 s (bands at 14 k-points) on 16 vCPUs (Intel Xeon).", "Together these used 61 vCPU-minutes."]}}